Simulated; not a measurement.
{"formula": "CrSe2", "space_group": "P6_3/mmc", "property": "relaxed structure and formation energy", "method": {"name": "r²SCAN+rVV10", "program": "dft", "known_error": "On layered crystals in our tests, it missed measured formation enthalpies by 0.08 eV per atom and volumes by 1.9% on average. Its competing phases and elements may have used any of our builds. Put on one zero, their energies agreed within 0.13 meV per atom in nine of ten, but about one magnetic run in fifty ended in another state."}, "notes": ["A learned potential took the relaxation's first steps, and DFT finished it. No distortion of lower symmetry was looked for, except any that an order of spins or orbitals brings, so the crystal may be unstable against one.", "The hull is built from a list of measured and predicted phases of these elements, in the same method. Most of those were relaxed by a learned potential and then loosely by DFT, which in a few left the potential's cell as it was.", "In our tests the cohesive energies of 22 transition metals missed by 0.4 eV per atom on average, and a compound carries its elements' errors in proportion.", "The formation energy is relative to antiferromagnetic bcc Cr and trigonal Se.", "Its gap is called direct or indirect in the zone of the magnetic cell, which is 4 times as large as the crystal's primitive cell and folds its bands.", "Without a U, the gap in r²SCAN+rVV10 of a compound with moments on an open d shell can be several times too narrow.", "r²SCAN+rVV10 can choose the wrong magnetic order, or give one to a crystal that really has none."], "caution": "Some of these results are doubtful; see the notes after them.", "structure": {"cell": {"a": 3.304, "c": 12.893}, "sites": [["Cr", "2b", 0, 0, 0.25], ["Se", "4f", "1/3", "2/3", 0.1284]], "relaxed_in": "r²SCAN+rVV10", "before_relaxation": {"source": "a calculated one from the Alexandria database", "space_group": "P6_3/mmc", "cell": {"a": 3.213, "c": 14.9}, "sites": [["Cr", "2b", 0, 0, 0.25], ["Se", "4f", "1/3", "2/3", 0.1444]]}}, "values": {"formation_energy_eV_per_atom": -0.542, "energy_above_hull_meV_per_atom": 153, "cohesive_energy_eV_per_atom": 3.59, "band_gap_eV": 0.37, "gap_is_direct": false, "least_direct_gap_eV": 0.5, "density_g_per_cm3": 5.72, "volume_Å3_per_atom": 20.31, "magnetic_order": "antiferromagnetic", "kind_of_order_is_decided_in_this_method": true, "net_moment_μB_per_formula_unit": 0.0, "dimensions_of_bonding": 2, "is_polar": false, "nearest_neighbours_Å": {"Cr–Se": 2.47}, "neighbours": {"Cr": "6 Se at 2.47 Å [CrSe₆ trigonal prism]", "Se": "3 Cr at 2.47 Å"}, "shortest_distances_of_other_pairs_Å": {"Cr–Cr": 3.3}, "lowest_mixture_of_other_formulas": [{"formula": "Cr2Se3", "space_group": "R-3", "share_of_atoms": 0.833, "formation_energy_eV_per_atom": -0.834, "structure_is_from": "the Materials Project"}, {"formula": "Se", "share_of_atoms": 0.167}], "energy_above_that_mixture_meV_per_atom": 153}, "measured": ["Measured on CrSe2 (1H (trigonal prismatic) monolayer, P63/mmc): band gap 0.75 eV (monolayer, film, nanostructure, scanning tunneling spectroscopy)."], "notes_on_the_results": {"notes": ["Through its 6 Se, Cr shares edges with 6 Cr.", "The strongest bonds, judged by their lengths, form layers, and the shortest contact between those is Se–Se at 3.82 Å.", "Another structure of this formula, one from the Materials Project in space group P-3m1, lies 110 meV per atom below the crystal. That structure has a formation energy of −0.652 eV per atom and 20.2 Å³ per atom, and is listed with 3 atoms in its primitive cell. On its own mesh of k-points, that structure's gap is zero in r²SCAN+rVV10 (a full calculation may find another magnetic order, and a gap that differs by about 1 eV).", "A non-collinear magnetic order, of which none was calculated, is likely to be lower.", "In its magnetic order, a distortion strains the crystal by up to 0.8% and shifts atoms by up to 0.01 Å, which is averaged out in the structure that is given."]}, "run_times": {"relaxation_and_ground_state": ["The learned potential PET-OMat, first guess at the structure, which DFT may not use (6 atoms): 14 s on 4 vCPUs (AMD EPYC).", "r²SCAN+rVV10 single point, 10 runs (6 atoms): from 7 s (576 k-points, light settings) to 15 s (576 k-points, spin-polarised, light settings) on 4 vCPUs (AMD EPYC), summing to 1.9 min.", "r²SCAN+rVV10 single point, 15 runs (spin-polarised, light settings): from 7 s (12 atoms, 288 k-points) to 30 s (24 atoms, 144 k-points) on 16 vCPUs (AMD EPYC), summing to 3.6 min.", "r²SCAN+rVV10 relaxation, 12 runs (spin-polarised): from 9 s (6 atoms, 363 k-points, 6 steps) to 67 s (24 atoms, 80 k-points, 10 steps) on 16 vCPUs (AMD EPYC), summing to 7.4 min.", "r²SCAN+rVV10 relaxation, 2 runs (6 atoms): 8 s (243 k-points, 2 steps) and 18 s (484 k-points, 9 steps) on 4 vCPUs (AMD EPYC).", "r²SCAN+rVV10 single point with band energies, 3 runs (24 atoms, 320 k-points, spin-polarised): from 46 s (bands at 10 k-points) to 91 s (bands at 88 k-points) on 16 vCPUs (AMD EPYC), summing to 3.7 min.", "Together these used 4.1 vCPU-hours."]}}